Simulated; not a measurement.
{"formula": "Na4UZr3Te8", "space_group": "R-3m", "property": "relaxed structure and formation energy", "method": {"name": "r²SCAN+rVV10", "program": "dft", "known_error": "On compounds of Pa to Cm in our tests, with or without rVV10, it missed over 50 measured formation enthalpies by 0.07 to 0.08 eV per atom and 147 volumes by 2.2% on average. Its competing phases and elements may have used any of our builds. Put on one zero, their energies agreed within 0.13 meV per atom in nine of ten, but about one magnetic run in fifty ended in another state."}, "notes": ["A learned potential took the relaxation's first steps, and DFT finished it. No distortion of lower symmetry was looked for, except any that an order of spins or orbitals brings, so the crystal may be unstable against one.", "The hull is built from a list of measured and predicted phases of these elements, in the same method. Most of those were relaxed by a learned potential and then loosely by DFT, which in a few left the potential's cell as it was.", "In our tests the cohesive energies of 22 transition metals missed by 0.4 eV per atom on average, and a compound carries its elements' errors in proportion.", "In our tests the cohesive energies of Th to Cm missed by up to 1 eV per atom.", "The states at the Fermi level are averaged over about 0.1 eV.", "A label such as Na1 counts that element's sites, in the structure's order.", "The formation energy is relative to bcc Na, α-U, ω-Zr (lower in r²SCAN+rVV10 than its usual form) and trigonal Te.", "Our list of phases has no other structure of this formula, so none was compared.", "A partly filled 5f shell has several states in r²SCAN, and a calculation can end in one that is up to 0.1 eV per atom above the lowest, with another gap and another ranking of the magnetic orders. In our tests, r²SCAN's volumes for metals with moments on uranium ran from 4% too small to 7% too large.", "The moments on uranium are the spins alone, without the orbital moment, which opposes the spin and is usually as large or larger. The real moments on uranium, and their order, may be quite different, and in many such metals they vanish.", "Uranium has no stable isotope, so this crystal is radioactive.", "Spin–orbit coupling, which is left out, splits the 5f bands of uranium, and DFT can miss strong correlation in them, so the real states at the Fermi level may be quite different.", "r²SCAN+rVV10 can give a metal moments that are too large, or that the real one lacks, and can choose the wrong order."], "caution": "Some of these results are doubtful; see the notes after them.", "values": {"formation_energy_eV_per_atom": -1.097, "energy_above_hull_meV_per_atom": 27, "cohesive_energy_eV_per_atom": 4.13, "band_gap_eV": 0.0, "states_at_fermi_level_per_eV_per_atom": 0.43, "unenhanced_sommerfeld_coefficient_mJ_per_K2_per_mol_of_atoms": 1.01, "density_g_per_cm3": 5.87, "volume_Å3_per_atom": 28.72, "magnetic_order": "antiferromagnetic", "kind_of_order_is_decided_in_this_method": false, "net_moment_μB_per_formula_unit": 0.0, "dimensions_of_bonding": 3, "is_polar": false, "nearest_neighbours_Å": {"Zr–Te": 2.96, "Na–Te": 3.07, "U–Te": 3.08}, "neighbours": {"Na1": "6 Te at 3.07 Å [NaTe₆ octahedron, angles 81 to 99°]", "Na2": "6 Te at 3.19 Å [NaTe₆ octahedron, angles 82 to 98°]", "U": "6 Te at 3.08 Å [UTe₆ octahedron]", "Zr": "6 Te at 2.96 Å [ZrTe₆ octahedron, angles 85 to 95°]", "Te1": "3 Zr at 2.96 Å and 3 Na at 3.19 Å", "Te2": "2 Zr at 2.96 Å, 3 Na (1 at 3.07 and 2 at 3.19 Å) and 1 U at 3.08 Å"}, "lowest_mixture_of_other_formulas": [{"formula": "Na2ZrTe3", "space_group": "C2/m", "share_of_atoms": 0.562, "formation_energy_eV_per_atom": -1.127, "structure_is_by_analogy": true}, {"formula": "NaUTe2", "space_group": "R-3m", "share_of_atoms": 0.25, "formation_energy_eV_per_atom": -1.156, "structure_is_from": "Alexandria"}, {"formula": "ZrTe", "space_group": "P-6m2", "share_of_atoms": 0.188, "formation_energy_eV_per_atom": -1.074, "structure_is_from": "the Materials Project"}], "energy_above_that_mixture_meV_per_atom": 27}, "structure": {"cell": {"a": 8.331, "c": 22.936}, "sites": [["Na", "3a", 0, 0, 0], ["Na", "9e", 0.5, 0, 0], ["U", "3b", 0, 0, 0.5], ["Zr", "9d", 0.5, 0, 0.5], ["Te", "6c", 0, 0, 0.242], ["Te", "18h", 0.1598, 0.8402, 0.0885]], "relaxed_in": "r²SCAN+rVV10", "before_relaxation": {"source": "a calculated one from the Alexandria database", "space_group": "R-3m", "cell": {"a": 8.307, "c": 23.528}, "sites": [["Na", "3a", 0, 0, 0], ["Na", "9e", 0.5, 0, 0], ["U", "3b", 0, 0, 0.5], ["Zr", "9d", 0.5, 0, 0.5], ["Te", "6c", 0, 0, 0.2415], ["Te", "18h", 0.1612, 0.8388, 0.09]]}}, "notes_on_the_results": {"notes": ["Through its 6 Te, Na1 shares edges with 6 Na and 6 Zr, and corners with 6 U. Through its 6 Te, Na2 shares edges with 6 Na, 2 U and 4 Zr, and corners with 6 Zr. Through its 6 Te, U shares edges with 6 Na and 6 Zr, and corners with 6 Na. Through its 6 Te, Zr shares edges with 6 Na, 2 U and 4 Zr, and corners with 6 Na.", "The magnetic order is undecided, since the lowest states are too close to rank with confidence.", "Its bands and formation energy have no values with spin–orbit coupling, since the further runs for that didn't find the crystal's magnetic state again. Those runs have no gap, with the coupling or without it."]}, "run_times": {"relaxation_and_ground_state": ["The learned potential PET-OMat, first guess at the structure, which DFT may not use (16 atoms): 14 s on 4 vCPUs (AMD EPYC).", "r²SCAN+rVV10 single point, 2 runs (16 atoms): 28 s (100 k-points, light settings) and 44 s (25 k-points, spin-polarised) on 4 vCPUs (Intel Xeon).", "r²SCAN+rVV10 single point, 13 runs (spin-polarised): from 12 s (16 atoms, 50 k-points, light settings) to 82 s (32 atoms, 256 k-points) on 16 vCPUs, summing to 7.2 min.", "r²SCAN+rVV10 relaxation, 8 runs (spin-polarised): from 4.3 min (16 atoms, 108 k-points, 7 steps) to 61 min (32 atoms, 240 k-points, 4 steps) on 16 vCPUs (Intel Xeon), summing to 2.5 h.", "r²SCAN+rVV10 single point, 3 runs (64 k-points, spin-polarised, light settings): from 2.2 min (32 atoms) to 16 min (64 atoms) on 16 vCPUs (Intel Xeon), summing to 21 min.", "r²SCAN+rVV10 single point with band energies (32 atoms, 256 k-points, bands at 35 k-points, spin-polarised): 2.9 min on 16 vCPUs (Intel Xeon).", "r²SCAN+rVV10 single point with density of states (32 atoms, 25 k-points, 200-point k-mesh for the density of states, spin-polarised): 47 s on 16 vCPUs (Intel Xeon).", "r²SCAN+rVV10+SOC single point with density of states, with its SCF unconverged (32 atoms, 25 k-points, 200-point k-mesh for the density of states): 93 min on 16 vCPUs (Intel Xeon).", "r²SCAN+rVV10+SOC single point with density of states (32 atoms, 25 k-points, 200-point k-mesh for the density of states): 34 min on 32 vCPUs (Intel Xeon).", "Together these used 91 vCPU-hours."]}}